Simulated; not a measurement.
{"formula": "YbMn4Al8", "space_group": "I4/mmm", "property": "magnetic ordering temperature, exchange couplings and magnons", "method": {"name": "r²SCAN linear response, with a classical Monte Carlo", "program": "The DFT code and UppASD 6.0.2"}, "notes": ["The spins are turned slightly, with all the electrons free to relax, and the energy is mapped on E = −Σ J e·e over pairs of unit vectors, so a positive J favours parallel spins.", "The Curie–Weiss temperature is much rougher than an ordering temperature, and can have the wrong sign where couplings compete.", "A coupling's neighbours are the number of such pairs that an atom of its first site has, on average.", "The values leave out spin–orbit coupling.", "The remaining notes are on the crystal's structure and ground state.", "r²SCAN binds trivalent Yb too weakly, by about 0.6 eV for each Yb atom beyond its usual error, and divalent YbCl₂ by 0.4, in our tests against measurement. It also puts Yb's filled 4f levels too high, which narrows the gap of a compound of divalent Yb or closes it.", "r²SCAN can give a metal moments that are too large, or that the real one lacks, and can choose the wrong order."], "caution": "Some of these results are doubtful; see the notes after them.", "structure": {"cell": {"a": 8.892, "c": 5.09}, "sites": [["Yb", "2a", 0, 0, 0], ["Mn", "8f", 0.25, 0.25, 0.25], ["Al", "8i", 0.3414, 0, 0], ["Al", "8j", 0.2789, 0.5, 0]], "relaxed_in": "r²SCAN", "starting_structure": "a calculated one from the Materials Project"}, "values": {"neel_temperature_K": 461, "mean_field_temperature_K": 776, "curie_weiss_temperature_K": -731, "model_keeps_the_order": true, "magnon_bandwidth_meV": 269, "fastest_magnon_speed_km_per_s": 96, "slowest_magnon_speed_km_per_s": 35, "mean_spins_with_what_they_induce_μB": {"Mn": 2.63}, "chief_couplings": [{"pair": "Mn–Mn", "distance_Å": 2.54, "neighbours": 2, "spins": "opposed", "J_meV": -38.5}, {"pair": "Mn–Mn", "distance_Å": 4.45, "neighbours": 4, "spins": "opposed", "J_meV": -12.6}, {"pair": "Mn–Mn", "distance_Å": 5.09, "neighbours": 2, "spins": "parallel", "J_meV": -47.4}, {"pair": "Mn–Mn", "distance_Å": 5.12, "neighbours": 4, "spins": "parallel", "J_meV": 18.6}, {"pair": "Mn–Mn", "distance_Å": 5.12, "neighbours": 4, "spins": "parallel", "J_meV": -8.8}, {"pair": "Mn–Mn", "distance_Å": 6.29, "neighbours": 2, "spins": "parallel", "J_meV": 14.4}, {"pair": "Mn–Mn", "distance_Å": 6.29, "neighbours": 2, "spins": "parallel", "J_meV": 1.9}, {"pair": "Mn–Mn", "distance_Å": 6.76, "neighbours": 8, "spins": "opposed", "J_meV": -4.8}, {"pair": "Mn–Mn", "distance_Å": 7.63, "neighbours": 2, "spins": "opposed", "J_meV": 6.3}]}, "ground_state": {"method": "r²SCAN", "program": "dft", "energy_above_hull_meV_per_atom": 1, "magnetic_order": "antiferromagnetic"}, "notes_on_the_results": {"notes": ["With all its spins parallel, the crystal lies 24 meV per spin above this order in r²SCAN, which is far less than in the model. So its spins don't follow the model, and none of these values can be relied on.", "In this calculation it is a metal.", "All of one atom's couplings add up to: Mn +201 meV. In such a sum each counts as positive where it favours this order. The model fades them out between 12 and 24 Å, and each sum is of the faded ones, though the chief couplings are given whole. Couplings that aren't listed change these sums markedly. In the model, parallel spins lie 195 meV per spin above this order, with the structure held.", "In the model this order is stable against every small turn, so no spiral, canting or other order lies lower.", "Couplings that oppose this order cancel 50% of those that favour it. The Monte Carlo's figure is sensitive to errors in that share.", "The magnons are from linear spin-wave theory without anisotropy. The higher magnons would be broadened by the electrons' spin flips.", "The response is on a k-mesh of 250 points, with a smearing of 0.1 eV.", "A metal's distant couplings converge slowly. In our test on 142 metals of up to 16 atoms, by the force theorem, a k-mesh 1.5 times as fine, with the couplings faded out by 36 Å, changed the mean-field temperature by a median 1%. It changed those stiffnesses and magnon speeds that we would give as values by a median 3%, and one in ten by over 14%, and it reversed the order's stability against small turns in 9 of the metals.", "The remaining notes are on the crystal's structure and ground state.", "A non-collinear magnetic order, of which none was calculated, is likely to be lower.", "Against the structure on which the magnetic orders were first compared, the lowest one's relaxation strains the crystal by up to 2.3%."]}, "run_times": {"this_property": ["r²SCAN single point (26 atoms, 54 k-points, spin-polarised, light settings): 4.4 min on 4 vCPUs (AMD EPYC).", "r²SCAN single point with exchange couplings (26 atoms, 250 k-points, spin-polarised): 18 min on 16 vCPUs (Intel Xeon).", "UppASD, classical Heisenberg Monte Carlo temperature scan with the model's ground state and spin waves (8 spins and 4,712 couplings per cell, supercells of some thousands of spins): 5.2 min on 4 vCPUs (AMD EPYC).", "Together these used 5.4 vCPU-hours."]}}